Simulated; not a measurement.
{"step": "AlH2I* → AlHI* + H*", "face": "RhAl(110)", "about": "Part of a network of reactions for the thermal atomic layer deposition of RhAl on itself. The slab was cut from the crystal at rev-vdW-DF2's lattice (a = 2.990 Å), and is 6.4 Å thick, with its lowest 50% of atoms held and Al and Rh outermost. In rev-vdW-DF2 it had the lowest surface energy of 8 endings of 5 low-index faces that aren't polar, each in its smallest cell, at chemical potentials midway between those of the film's equilibria with its two neighbouring solids. In rev-vdW-DF2's tests of this slab with Cl, CO and an adatom, a finer k-mesh than the energies' moved an energy of adsorption by up to 0.04 eV (2.3%), a wider cell (where the site was the same) by 0.009 eV (0.5%), and more held layers by 0.06 eV (3.7%), where the percentages are of those energies' mean size.", "method": "Plane-wave PAW DFT in our DFT code. rev-vdW-DF2 made the structures and vibrations, from starts that learned potentials proposed, and r²SCAN+rVV10, optB88-vdW and RPBE are single points on those structures. optB88-vdW is close kin to rev-vdW-DF2, so their agreement shows little, and RPBE has no dispersion, so it binds large fragments too weakly. A star marks what is adsorbed. Each fragment is alone in its cell on a clean face, where a film that grows is crowded and rough. Energies are electronic, with no zero-point energy unless they say so. The slab is Al32Rh32, with its lowest 32 atoms held, in a cell of 1.01 nm² by 25 Å, with a dipole correction. Its k-mesh is 2×2 shifted for structures and 3×3 for energies, which are extrapolated from a Gaussian smearing of 0.2 eV. Each energy had a search for lower electronic states. rev-vdW-DF2's also tested for a magnet, and the other methods have spin only where it found one. Wavenumbers are with the slab held still, so by the reduced mass the stretch of a bond to one of its atoms is too low, by up to about half where that atom is much the lighter. Reactants and products are each at their lowest found, and apart, from runs that aren't among those timed here. Free molecules and solids were relaxed in rev-vdW-DF2 too, in cells and meshes of their own, and each method has one cutoff for them and the slab. Atoms count as bonded within 1.22 times the sum of their covalent radii plus 0.1 Å, and hollows of different stacking aren't told apart.", "search": "The learned potential PET-MAD began 18 scans and 40 guesses with the bonds half made, and refined the lowest, which it also tried at 24 other places. Another learned potential climbed from 32 copies of the lowest tops. DFT tried 1 of the lowest paths, and a lower one may exist. Moves between sites and conformers are taken to be faster than the step. One calculator jumped between all these structures, which is the likely cause of any warning on its trajectory's energy.", "known_errors": ["Against 15 barriers of small molecules on Ru, Rh, Ir and NiAl, derived from measurements (three are those of functionals that match molecular beams, one of them RPBE), the mean absolute error was 0.41 eV (46% of the mean size) in rev-vdW-DF2, 0.50 (55%) in r²SCAN+rVV10, 0.35 (39%) in optB88-vdW and 0.16 (18%) in RPBE. On average rev-vdW-DF2 put the 7 from the gas 0.56 eV (77%) too low, the 5 splittings on the surface 0.29 eV (31%) too low and the 3 recombinations 0.28 eV (22%) too high. In rev-vdW-DF2, 29 differences between them of over 0.2 eV (0.87 on average) were 58% off, and 86% had the right sign. So rev-vdW-DF2 missed our pass mark (0.2 eV and 25%, with differences under 50% off and 85% right in sign). RPBE met it. Trends between faces are barely tested. No measured case had a halogen, a precursor or a large ligand, or was on Mo or a silicide.", "In all 26 whole reactions that were checked against tabulated enthalpies (of metal halides, carbonyls and RuO₄), all four methods put the way from the gaseous precursor to the film too far uphill, by a mean 1.6 to 1.9 eV a molecule (47% to 57% of the mean size). Their spread doesn't show this error, and how it's shared among the steps is unknown.", "A random 162 steps were searched again on PET-MAD alone, about three times as hard and from another seed. In rev-vdW-DF2 its top was over 0.1 eV lower (about 14% of a typical barrier) in 24, and that much higher in 11. Only 10 of the lower ones were converged saddles that lead to the products, and those were at most 0.5 eV lower.", "As a test of the program alone, VASP made r²SCAN+rVV10 single points on the same structures for 1099 steps of smaller fragments without spin. Its barriers differed from our DFT code's by a mean 0.004 eV (0.6% of their mean size), and by at most 0.03."], "outcome": "The top is a saddle that was converged on DFT's forces, with a negative curvature along its mode. DFT relaxations from its two sides gave the structures before and after it. Those could stop at 0.05 eV/Å, so either may be a shelf and no true minimum. The Al–H distance is already 2.05 Å in the minimum before this saddle, as such a bond is stretched in the reactant too. DFT also followed that first stretch, and its top lies 0.01 eV lower in rev-vdW-DF2, though that is no converged saddle.", "top_above_the_reactants_eV": {"rev-vdW-DF2": 0.01, "r²SCAN+rVV10": 0.01, "optB88-vdW": 0.02, "RPBE": 0.02, "range": "0.01 eV, of values near zero (0.01 eV without RPBE)"}, "top_above_the_free_molecule_eV": {"rev-vdW-DF2": -3.2, "r²SCAN+rVV10": -3.68, "optB88-vdW": -3.01, "RPBE": -2.6, "range": "1.08 eV, 35% of their mean size (0.67 eV without RPBE)", "signs": "agree"}, "reaction_energy_eV": {"rev-vdW-DF2": -0.18, "r²SCAN+rVV10": -0.16, "optB88-vdW": -0.17, "RPBE": -0.16, "range": "0.02 eV, 12% of their mean size (0.02 eV without RPBE)", "signs": "agree"}, "rates": {"about": "By transition-state theory, at kT/h over the highest in free energy of the top and the two sides, with no tunnelling, diffusion or count of equivalent paths. Where two fragments meet, a constant is per site, and is to be multiplied by both coverages. The adsorbate's atoms vibrate harmonically on a rigid slab, with imaginary modes and those under 50 cm⁻¹ raised to that, which understates the entropy of what is loosely bound.", "°C": [200, 300, 400], "forward": {"rev-vdW-DF2_zero_point_change_to_the_top_eV": -0.03, "rev-vdW-DF2_prefactor_over_the_top_at_300_°C_per_s": "6.5e+12", "log10_rate_constant_per_s": {"rev-vdW-DF2": [12.9, 13.0, 13.0], "r²SCAN+rVV10": [12.9, 12.9, 12.9], "optB88-vdW": [12.9, 12.9, 12.9], "RPBE": [12.9, 12.9, 12.9], "range": [0.0, 0.1, 0.1], "range_without_RPBE": [0.0, 0.1, 0.1]}}, "backward": {"rev-vdW-DF2_zero_point_change_to_the_top_eV": -0.02, "rev-vdW-DF2_prefactor_over_the_top_at_300_°C_per_s": "1.6e+13", "log10_rate_constant_per_s": {"rev-vdW-DF2": [11.4, 11.8, 12.0], "r²SCAN+rVV10": [11.5, 11.9, 12.1], "optB88-vdW": [11.4, 11.7, 12.0], "RPBE": [11.5, 11.8, 12.1], "range": [0.1, 0.2, 0.1], "range_without_RPBE": [0.1, 0.2, 0.1]}}, "from_the_gas": {"about": "Of an ideal gas that is trapped at every collision, and then either leaves or takes this step, on 15 sites a nm².", "collisions_per_site_and_s_at_10_Pa": [6500.0, 5900.0, 5400.0], "log10_chance_per_collision": {"rev-vdW-DF2": [0.0, 0.0, 0.0], "r²SCAN+rVV10": [0.0, 0.0, 0.0], "optB88-vdW": [0.0, 0.0, 0.0], "RPBE": [0.0, 0.0, 0.0], "range": [0.0, 0.0, 0.0], "range_without_RPBE": [0.0, 0.0, 0.0]}}}, "in_rev-vdW-DF2": {"apart": {"AlH2I*": "Al to 2 Al and 2 Rh; H to 1 Rh (×2)", "AlHI*": "Al to 2 Al and 2 Rh; H to 1 Rh", "H*": "H to 1 Al and 2 Rh"}, "along_the_path": {"before": {"eV_against_the_top_on_the_structures_mesh": -0.01, "parting_Al1–H2_Å": 2.05, "bonded": "Al to 2 Al and 2 Rh; H to 1 Rh (×2)"}, "top": {"eV_against_the_top_on_the_structures_mesh": 0.0, "parting_Al1–H2_Å": 2.35, "bonded": "Al to 2 Al and 2 Rh; H to 1 Rh (×2)"}, "after": {"eV_against_the_top_on_the_structures_mesh": -0.14, "parting_Al1–H2_Å": 3.1, "bonded": "Al to 2 Al and 2 Rh; H to 2 Rh; H to 1 Rh"}}, "at_the_top": {"bonds_to_the_slab_Å": {"Al1–Rh(s)": [2.4, 2.43], "Al1–Al(s)": [2.91, 2.96], "H2–Rh(s)": [1.64], "H3–Rh(s)": [1.65]}, "own_bonds_Å": {"Al1–H3": 2.01, "Al1–I4": 2.47}, "bader_charge_e": 0.68, "bader_charges_e": {"Al1": 1.83, "H2": -0.18, "H3": -0.28, "I4": -0.69}, "work_function_eV": {"clean": 5.05, "with_it": 5.02}, "d_band_centre_of_the_bonded_atoms_when_clean_eV": -1.61, "largest_move_of_a_slab_atom_Å": 0.18, "wavenumbers_cm-1": "277i 16 29 106 127 210 219 237 454 558 1734 1751", "structure_Å": "Al1 0.00 0.00 1.86; H2 0.99 2.08 1.39; H3 -1.20 -1.59 1.58; I4 0.03 0.10 4.33; Al(s) -1.84 1.27 -0.08; Al(s) 1.77 -1.28 -0.07; Rh(s) -0.92 -1.24 -0.01; Rh(s) 0.86 1.24 -0.01"}}, "notes": ["No barrier was sought between the gas and its adsorbed state."], "doubts": ["Some of these results are doubtful; see the notes after them."], "notes_on_the_results": {"doubts": ["AlH2I* is 0.38 eV higher in rev-vdW-DF2 in the lowest pose found with no bond past the usual limit.", "AlHI* is 0.48 eV higher in rev-vdW-DF2 in the lowest pose found with no bond past the usual limit."]}, "run_times": ["a search for a fragment's poses with the learned potential PET-MAD (68 atoms): 164 s on 16 vCPUs (Intel Xeon).", "a search for a step's saddles with the learned potential PET-MAD (68 atoms): 624 s on 16 vCPUs (AMD EPYC).", "rev-vdW-DF2 search for a saddle and its ends in our DFT code, with the learned potential PET-MAD choosing the steps, 2 runs (68 atoms): 157 to 165 s each on 16 vCPUs (AMD EPYC).", "rev-vdW-DF2 relaxation of a slab in our DFT code (64 atoms): 21 s on 16 vCPUs (AMD EPYC).", "rev-vdW-DF2 single point on a slab in our DFT code, with a search for lower electronic states, 3 runs (64 to 68 atoms): 12 to 788 s each on 16 vCPUs (AMD EPYC, Intel Xeon).", "r²SCAN+rVV10 single point on a slab in our DFT code, with a search for lower electronic states, 2 runs (64 to 68 atoms): 72 to 139 s each on 16 vCPUs (AMD EPYC).", "optB88-vdW single point on a slab in our DFT code, with a search for lower electronic states, 2 runs (64 to 68 atoms): 21 to 26 s each on 16 vCPUs (AMD EPYC).", "RPBE single point on a slab in our DFT code, with a search for lower electronic states, 2 runs (64 to 68 atoms): 18 to 29 s each on 16 vCPUs (AMD EPYC).", "searches for saddles and their ends with a learned potential, and not DFT (68 atoms): 15 s on one shared H100.", "rev-vdW-DF2 force constants of an adsorbate by finite differences in our DFT code (68 atoms): 368 s on 16 vCPUs (Intel Xeon)."]}